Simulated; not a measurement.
{"formula": "LaIrAl3", "space_group": "I4mm", "property": "Bader charges", "method": {"name": "r²SCAN, with Bader's analysis of the density", "program": "our DFT code", "known_error": "In our tests on over 100 crystals, our DFT code's and VASP's mean charges of an element differed by 0.01 e in the median, and by about 0.3 e at most, in perchlorates, where our DFT code's match a calculation with all the electrons."}, "notes": ["Sites are numbered by element in the order of the structure's list, and are given only where an element's atoms differ by 0.05 e or more.", "A Bader charge is not an oxidation state: in a salt it's usually smaller, and in an alloy it also counts how the atoms share the space.", "Our own script averages the atoms' charges, and gives any maximum of the density on a bond between two like atoms of a non-metal or metalloid to those atoms.", "Electrons between the atoms, as in an electride, count as an atom's unless the density has a maximum there.", "The values leave out spin–orbit coupling."], "values": {"mean_charges_e": {"La": 1.5, "Ir": -3.71, "Al": 0.74}, "charges_of_unlike_sites_e": {"Al1": -0.13, "Al2": 1.17}, "mean_basin_volumes_Å3": {"La": 22.1, "Ir": 36.7, "Al": 14.1}}, "structure": {"cell": {"a": 4.321, "c": 10.842}, "sites": [["La", "2a", 0, 0, 0], ["Ir", "2a", 0, 0, 0.3661], ["Al", "2a", 0, 0, 0.592], ["Al", "4b", 0, 0.5, 0.2515]], "relaxed_in": "r²SCAN", "starting_structure": "a calculated one from the Open Quantum Materials Database"}, "ground_state": {"method": "r²SCAN", "program": "our DFT code", "energy_above_hull_meV_per_atom": 94, "magnetic_order": "none"}, "run_times": {"this_property": ["Our DFT code, r²SCAN single point with Bader charges (5 atoms, 864 k-points): 15 s on 4 vCPUs (AMD EPYC)."]}}